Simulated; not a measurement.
{"formula": "ZrNiCu", "space_group": "I4mm", "property": "optical response and colour of a metal", "method": {"name": "r²SCAN", "program": "dft", "known_error": "In our tests on 21 metals, its reflectance near 633 nm missed the measured one by 4 percentage points in the median, but by 19 to 28 in copper, TiN and AuAl₂, and in an earlier test by 38 in VN."}, "notes": ["The spectrum is that of independent particles, without local fields or spin–orbit coupling. The free electrons' damping isn't calculated, but taken as 0.1 eV. The transitions between bands are smeared by 0.1 eV, and their lifetimes, which would smooth peaks and dips, are left out.", "A reflectance is a flat surface's at normal incidence, and the colour is that of its mirror reflection in daylight. They and ε are means over polarisations. The film is free-standing and has that mean ε, and the sunlight is AM1.5G. The sphere is far smaller than the wavelength, and a value for a range is a mean over photon energy. The dip is the lowest clear local minimum from 390 to 750 nm, and its place is only rough.", "r²SCAN puts the filled d bands of Cu too high, so any transitions from them begin too low, in a true metal by some tenths of an eV.", "The lowest plasmon is taken as the first energy at which ε₁ rises through zero with an ε₂ under 2, or under 5 if that zero is sharp. The strongest peak of energy loss can lie far higher. Over 8 eV ε₁ often grazes zero, so the plasmon can be many eV wide, and another zero could have counted. Its energy hasn't been tested against measurement."], "values": {"unscreened_plasma_energy_of_free_electrons_eV": 4.29, "least_unscreened_plasma_energy_over_polarisations_eV": 3.74, "polarisation_of_plasmon_and_onset": "across c", "lowest_plasmon_eV": 14.73, "interband_onset_eV": 0.5, "reflectance_percent": {"450 nm": 47, "550 nm": 51, "633 nm": 51, "650 nm": 49}, "permittivity_at_633_nm": {"ε1": 18, "ε2": 23}, "dip_in_reflectance": {"wavelength_nm": 470, "reflectance_percent": 46}, "interband_ε2": {"0.5 eV": 1.1, "0.75 eV": 16, "1 eV": 21, "1.25 eV": 12, "1.5 eV": 9.6, "2 eV": 24, "3 eV": 25, "5 eV": 11}, "colour_CIELAB": {"L*": 76, "a*": 0, "b*": 3, "C*": 3}, "sunlight_absorbed_by_an_opaque_piece_percent": 51, "daylight_through_a_10_nm_film_percent": 19, "width_of_hyperbolic_range_eV": 0.0, "absorption_of_a_small_sphere_in_water_um2_per_um3": {"400 to 700 nm": 8.7, "700 to 1350 nm": 5.4}, "mean_interband_ε2_from_800_to_2500_nm": 14}, "structure": {"cell": {"a": 3.301, "c": 8.128}, "sites": [["Zr", "2a", 0, 0, 0], ["Ni", "2a", 0, 0, 0.3375], ["Cu", "2a", 0, 0, 0.6765]], "relaxed_in": "r²SCAN", "starting_structure": "a calculated one from the Alexandria database"}, "ground_state": {"method": "r²SCAN", "program": "dft", "energy_above_hull_meV_per_atom": 72, "magnetic_order": "none"}, "notes_on_the_results": {"notes": ["The free electrons' plasma energy is 4.29 eV (4.5 across c and 3.7 along c). The plasmon is given for light polarised across c, where the crystal conducts best. That polarisation's ε₁ first rises through zero at 0.69 eV, but with an ε₂ of 18 that is too damped to count as a plasmon. The lowest zero that is sharp, or has little loss, is the plasmon at 14.73 eV.", "Up to 8 eV, the mean ε₂ of the transitions between bands has local peaks of 26 at 0.9 eV, 24 at 2.1 eV and 24 at 3.1 eV. For light polarised across c, the ε₂ of the transitions between bands first reaches 1 at 0.50 eV. A clear window, in which it stays under 1 just above the plasmon, is looked for only where the plasmon lies under 5 eV.", "At 633 nm, depending on the polarisation, it reflects 48% across c and 56% along c, a contrast of 8 points.", "Between 0.5 and 5 eV, a small sphere of it in water absorbs with its most prominent peak at 1.31 eV, where its cross-section for each volume is 7.5 μm² per μm³ and ε is 2.0 + 12i for the polarisation that absorbs most. By 5 eV that cross-section has risen further, to 51. The sphere's plasmon needs ε₁ near −3.5 and a small ε₂.", "From 0.89 eV to 1.24 eV, ε₁ is negative for one polarisation and positive for another, and that is the widest of several such stretches. But to count as hyperbolic it has to be larger in size than ε₂ in both, and no such range is 0.05 eV wide. Within that stretch it comes nearest at 1.04 eV, where ε is −6.2 + 23i across c and 11 + 15i along c.", "The remaining notes are on the crystal's structure and ground state.", "The crystal lies 72 meV per atom above another structure of this formula, one built by analogy with a form of ZrCoCu, in space group Cmcm."]}, "run_times": {"this_property": ["r²SCAN single point with independent-particle optics (3 atoms, 1,600 k-points, 800-point k-mesh for the optics, 50 bands, k·p interpolation between the k-points): 54 s on 4 vCPUs (Intel Xeon)."]}}